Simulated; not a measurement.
{"formula": "Sc4CoCu2Zn", "space_group": "R-3m", "property": "Bader charges", "method": {"name": "r²SCAN, with Bader's analysis of the density", "program": "our DFT code", "known_error": "In our tests on over 100 crystals, our DFT code's and VASP's mean charges of an element differed by 0.01 e in the median, and by about 0.3 e at most, in perchlorates, where our DFT code's match a calculation with all the electrons."}, "notes": ["A Bader charge is not an oxidation state: in a salt it's usually smaller, and in an alloy it also counts how the atoms share the space.", "Our own script averages the atoms' charges, and gives any maximum of the density on a bond between two like atoms of a non-metal or metalloid to those atoms.", "Electrons between the atoms, as in an electride, count as an atom's unless the density has a maximum there.", "The remaining notes are on the crystal's structure and ground state.", "r²SCAN puts the magnetic metals Cr, Fe and Co too low in energy beside many of their compounds, so one that has been made can seem unstable, most of all where that element is among its competing phases.", "r²SCAN can give a metal moments that are too large, or that the real one lacks, and can choose the wrong order."], "values": {"mean_charges_e": {"Sc": 1.47, "Co": -1.64, "Cu": -1.46, "Zn": -1.3}, "mean_basin_volumes_Å3": {"Sc": 11.6, "Co": 22.6, "Cu": 22.1, "Zn": 23.0}}, "structure": {"cell": {"a": 4.578, "c": 22.496}, "sites": [["Sc", "6c", 0, 0, 0.1204], ["Sc", "6c", 0, 0, 0.3711], ["Co", "3a", 0, 0, 0], ["Cu", "6c", 0, 0, 0.2492], ["Zn", "3b", 0, 0, 0.5]], "relaxed_in": "r²SCAN", "starting_structure": "a calculated one from the Alexandria database"}, "ground_state": {"method": "r²SCAN", "program": "our DFT code", "energy_above_hull_meV_per_atom": 26, "magnetic_order": "ferromagnetic"}, "run_times": {"this_property": ["Our DFT code, r²SCAN single point with Bader charges (8 atoms, 1,600 k-points, spin-polarised): 45 s on 16 vCPUs (AMD EPYC)."]}}